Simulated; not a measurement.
{"formula": "Ge3As2Se6", "space_group": "R-3m", "property": "Raman spectrum", "method": {"name": "harmonic modes at Γ, from force constants by displacements in r²SCAN+rVV10, and Born charges and Raman tensors by perturbation theory in r²SCAN, with Placzek's formula for a powder's areas at 532 nm and 300 K, off resonance", "program": "The DFT code, with our own scripts for the modes, their symmetries and their areas", "known_error": "In our tests on 40 insulators, half of 110 measured Raman lines were met within 1.4%, and nine in ten within 7%; none of those crystals had an imaginary mode at Γ."}, "notes": ["Strongest means of largest area. Widths aren't calculated, and a narrow line may stand taller.", "A mode whose frequency is imaginary or zero has no Raman strength.", "Only a few kinds of bond are examined in naming a mode's motion, so it may also stretch others.", "A negative frequency is an imaginary one."], "caution": "Some of these results are doubtful; see the notes after them.", "values": {"lines_allowed_by_symmetry": 10, "strongest_line_cm-1": null, "strongest_line_percent_of_area": null, "strongest_line_efficiency_1e-9_per_cm_per_sr": null, "total_efficiency_1e-9_per_cm_per_sr": null, "lines": [{"frequency_cm-1": -11, "symmetry": "Eg", "area_percent_of_strongest": null, "kinetic_energy_and_motion": "As 66%, Ge 22%"}, {"frequency_cm-1": 50, "symmetry": "A1g", "area_percent_of_strongest": null, "kinetic_energy_and_motion": "Se 59%, As 29%"}, {"frequency_cm-1": 75, "symmetry": "Eg", "area_percent_of_strongest": null, "kinetic_energy_and_motion": "Se 45%, Ge 30%, As 25%; stretches As–Se"}, {"frequency_cm-1": 77, "symmetry": "Eg", "area_percent_of_strongest": null, "kinetic_energy_and_motion": "Se 64%, Ge 36%; stretches Ge–Se"}, {"frequency_cm-1": 116, "symmetry": "A1g", "area_percent_of_strongest": null, "kinetic_energy_and_motion": "Se 65%, Ge 26%"}, {"frequency_cm-1": 137, "symmetry": "Eg", "area_percent_of_strongest": null, "kinetic_energy_and_motion": "Se 87%; stretches Ge–Se"}, {"frequency_cm-1": 145, "symmetry": "Eg", "area_percent_of_strongest": null, "kinetic_energy_and_motion": "Se 92%"}, {"frequency_cm-1": 161, "symmetry": "A1g", "area_percent_of_strongest": null, "kinetic_energy_and_motion": "Se 100%"}, {"frequency_cm-1": 194, "symmetry": "A1g", "area_percent_of_strongest": null, "kinetic_energy_and_motion": "Ge 60%, Se 40%; stretches Ge–Se"}, {"frequency_cm-1": 230, "symmetry": "A1g", "area_percent_of_strongest": null, "kinetic_energy_and_motion": "As 61%, Se 37%; stretches As–Se"}], "optical_modes_by_where_symmetry_allows_them": {"Raman": "5A1g + 5Eg", "infrared": "5A2u + 5Eu"}, "mean_electronic_permittivity": 40.58}, "structure": {"cell": {"a": 3.868, "c": 57.085}, "sites": [["Ge", "3a", 0, 0, 0], ["Ge", "6c", 0, 0, 0.2751], ["As", "6c", 0, 0, 0.4504], ["Se", "6c", 0, 0, 0.0863], ["Se", "6c", 0, 0, 0.1919], ["Se", "6c", 0, 0, 0.3621]], "relaxed_in": "r²SCAN+rVV10", "starting_structure": "a calculated one from the Alexandria database"}, "ground_state": {"method": "r²SCAN+rVV10", "program": "dft", "energy_above_hull_meV_per_atom": 112, "magnetic_order": "none"}, "notes_on_the_results": {"notes": ["In r²SCAN+rVV10 the least direct gap is only 0.43 eV, under our limit of 0.7 eV, below which a response of third order depends strongly on the gap, and may not be converged. So the lines' areas are unsettled, and nothing that rests on them counts as a value.", "By the unsettled areas, the line of largest area above 50 cm⁻¹, at 194 cm⁻¹ and of symmetry A1g, has an efficiency of 1579881 × 10⁻⁹ per cm and steradian, and 28% of the area of all the lines above 50 cm⁻¹. Together, they have 5620980 × 10⁻⁹ per cm and steradian.", "The line at 145 cm⁻¹ is 94% as strong as the strongest, so a small error could make them change places.", "In the vibration at 194 cm⁻¹, with the largest move of an atom taken as 0.1 Å, the first-order changes of length include −0.01 to +0.04 Å for As–Se (2.63 to 2.84 Å long, and changing most at 2.84) and −0.09 to +0.09 Å for Ge–Se (2.75 to 2.79 Å long, and changing most at 2.79).", "For the three strongest lines by the unsettled areas, the sites with at least 15% of the kinetic energy are: Ge2 (60%), Se1 (21%) and Se3 (19%) in the A1g line at 194 cm⁻¹; Se1 (50%) and Se2 (38%) in the Eg line at 145 cm⁻¹; Se2 (45%), Ge2 (36%) and Se1 (18%) in the Eg line at 77 cm⁻¹. An element's sites are numbered in the structure's order.", "With a least direct gap of only 0.43 eV in r²SCAN+rVV10, the Raman strengths are rough, and in our test a gap of 1.2 eV gave ZnO the wrong strongest line. They grow fast as a gap narrows, so any error in the gap shows in them, and a laser of 2.33 eV that is near the real gap, or above it, gives other strengths, by resonance.", "An imaginary frequency means that in r²SCAN+rVV10 the crystal would distort along that vibration. Moving the atoms along the vibration at 82i cm⁻¹ would lower the space group to Cm or C2, or further, depending on how its components are combined.", "An imaginary mode, Eu at 82i cm⁻¹, isn't Raman-active, and so isn't among the lines.", "Its harmonic spectrum, by frozen waves, has a mode of 83i cm⁻¹ at Γ, so the crystal may distort at 0 K, and all of this is for the undistorted structure.", "The remaining notes are on the crystal's structure and ground state.", "In r²SCAN+rVV10, a gap as narrow as this crystal's is often half the real one, or less."]}, "run_times": {"this_property": ["r²SCAN+rVV10 finite-difference Γ-point phonons with their ground state (11 atoms, 196 k-points): 75 s on 16 vCPUs (AMD EPYC).", "r²SCAN DFPT permittivity and Born charges with their ground state (11 atoms, 196 k-points, 392-point k-mesh for the density and further k-points of its own for the field's response): 1.8 min on 16 vCPUs (AMD EPYC).", "r²SCAN DFPT Raman tensors and χ⁽²⁾ with their ground state (11 atoms, 49 k-points, 1,323-point k-mesh for the density and further k-points of its own for the field's response): 80 min on 16 vCPUs (Intel Xeon).", "Together these used 22 vCPU-hours."]}}